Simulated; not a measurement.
{"formula": "PaUO4", "space_group": "I4_1/amd", "property": "magnetic ground state among collinear orders", "method": {"name": "r²SCAN+U (U = 1 eV on uranium)", "program": "dft", "known_error": "On oxides and halides of Ce and uranium we have tested it on only two measured magnets, which are too few to give its error. Its competing phases and elements may have used any of our builds. Put on one zero, their energies agreed within 0.13 meV per atom in nine of ten, but about one magnetic run in fifty ended in another state."}, "notes": ["The moments are spins alone, and a site's is that within a sphere whose radius is about 0.4 of its atom's shortest bond.", "The values with spin–orbit coupling rest on a further run, with no atom moved and the spins started along c. All the others leave it out. A small change in an actinide's spin doesn't show that the coupling matters little.", "Few compounds of Pa have been made, so a missing competing phase is likelier than usual.", "A partly filled 5f shell has several states in r²SCAN, and a calculation can end in one that is up to 0.1 eV per atom above the lowest, with another gap and another ranking of the magnetic orders.", "The moments on protactinium and uranium are the spins alone, without the orbital moment, which opposes the spin and is usually as large or larger. The real moments on protactinium and uranium, and their order, may be quite different, or they may vanish.", "r²SCAN puts the filled 5f levels of protactinium too high and the empty ones too low, so the real gap may be much wider than r²SCAN's, as it was by 1.5 to 2 eV in our tests of three dioxides.", "With spin–orbit coupling a gap in r²SCAN+U is usually too narrow, so it needn't be nearer the real one than the gap without."], "caution": "Some of these results are doubtful; see the notes after them.", "values": {"magnetic_order": "ferromagnetic", "kind_of_order_is_decided_in_this_method": true, "net_moment_μB_per_formula_unit": 3.0, "magnetisation_T": 0.42, "site_moments_μB": {"Pa": 0.34, "U": 2.17}, "with_spin_orbit": {"sizes_of_spin_moments_μB": {"Pa": 0.29, "U": 2.03}, "net_spin_moment_μB_per_formula_unit": 2.8}, "without_it_on_the_same_k_points": {"sizes_of_spin_moments_μB": {"Pa": 0.34, "U": 2.17}, "net_spin_moment_μB_per_formula_unit": 3.0}}, "structure": {"origin_choice": 2, "cell": {"a": 5.485, "c": 10.937}, "sites": [["Pa", "4a", 0, 0.75, 0.125], ["U", "4b", 0, 0.25, 0.375], ["O", "16f", 0.2368, 0, 0]], "relaxed_in": "r²SCAN+U (U = 1 eV on uranium)", "starting_structure": "a calculated one from the Alexandria database"}, "ground_state": {"method": "r²SCAN+U", "program": "dft", "energy_above_hull_meV_per_atom": 0}, "notes_on_the_results": {"notes": ["By their coarse meshes of k-points, the list's energies can be several meV off.", "This is the lowest state found from nine collinear starts. The list's distances and energies, per U, are from rougher runs with fewer k-points, on the structure relaxed from parallel spins. With the two compared states relaxed and with the full k-points, the best other state lies 10.3 meV per U higher. The list leaves out further states, from +2.4 up.", "An order of the f orbitals shifts atoms by up to 0.03 Å, which is averaged out in the structure that is given. Before that averaging, U has 8 O (6 at 2.41 and 2 at 2.44 Å).", "The electrons with a U may settle in several states, and this is the lowest that a search found in this cell. The orbitals with a U have less symmetry than the starting structure, and the atoms were free to follow."]}}